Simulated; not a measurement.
{"formula": "Ge3F8", "space_group": "P2_1/c", "property": "point defect", "of": {"defect": "Ge vacancy", "site_is_one_of": [["Ge", "2a", 0, 0, 0], ["Ge", "4e", 0.3748, 0.0926, 0.3317]]}, "method": {"name": "HSE06 supercell at one k-point, with the atoms held where r²SCAN+rVV10 left them after a search in PBEsol, and corrected for its size", "program": "VASP 6.6.1, with our DFT code for the band gap and the permittivities, and pydefect 0.10.1 for the correction"}, "notes": ["Charges from +2 to −2 were calculated, in a supercell of 88 atoms whose images lie 10.1 Å apart. There, at one mean-value k-point, away from Γ, VASP relaxed 17 defect structures with PBEsol, and then, with r²SCAN+rVV10, the best at each charge that the defect held. A relaxation stops, often at its first step in the second functional, once it is predicted to gain under 4 meV more in the first or 8 meV in the second, and that gain is counted. One that runs out of steps may have up to 50 meV left. The size correction (after Kumagai and Oba) uses a static permittivity of 6 to 34 by axis.", "Only the nearest neighbours are listed, so longer bonds may be left out.", "The remaining notes are on the crystal's structure and ground state.", "The gap of a halide in r²SCAN+rVV10 is typically 25 to 35% too narrow, by our tests."], "caution": "Some of these results are doubtful; see the notes after them.", "structure": {"cell": {"a": 4.86, "b": 5.038, "c": 12.606, "beta": 111.89}, "sites": [["Ge", "2a", 0, 0, 0], ["Ge", "4e", 0.3748, 0.0926, 0.3317], ["F", "4e", 0.0159, 0.5602, 0.3623], ["F", "4e", 0.219, 0.6952, 0.0584], ["F", "4e", 0.3317, 0.1867, 0.0375], ["F", "4e", 0.4127, 0.0799, 0.752]], "relaxed_in": "r²SCAN+rVV10", "starting_structure": "a calculated one from the Materials Project"}, "values": {"host_band_gap_eV": 5.88, "stable_charges": null, "transition_levels": [{"charges": "+2/0", "above_valence_band_eV": null, "below_conduction_band_eV": null}, {"charges": "0/-2", "above_valence_band_eV": 2.3, "below_conduction_band_eV": 3.58}]}, "ground_state": {"method": "r²SCAN+rVV10", "program": "our DFT code", "energy_above_hull_meV_per_atom": 0, "magnetic_order": "none"}, "notes_on_the_results": {"notes": ["VASP then ran HSE06 on five of the defect's structures and on the perfect cell, with the atoms held. Those are the states that were stable in r²SCAN or might become so, and the hybrid hasn't tested any other charge. The valence-band top is the perfect cell's highest level, moved by r²SCAN's step from its k-point to the true top, and the gap of 5.9 eV is HSE06's by our DFT code.", "The study in r²SCAN has these doubts. At a charge of +2, but for the move of the valence-band top to HSE06's, holes are bound hardly more deeply than in the perfect crystal, if at all, and may lie on the host. So that charge isn't counted. Two or more of the vacancy's holes can bond the anions around it in many ways, and the search began from few of those. In our tests on cations' vacancies a wider one lowered some states by over 1 eV, and changed the stable charges of 25 of 38, mostly by adding a positive one low in the gap. So at the charges that hold that many holes the energy may be too high, and a stable charge or a level may be missing or wrong. Whether a charge more positive than 0 is stable isn't known, since that turns on an energy that this method can't give. The hybrid ran only on its structures, so a level beside a charge of +2 isn't settled here either.", "As the Fermi level rises through the gap, the defect's charge seems to go from +2 to 0, then −2. (+2/0) isn't settled, and came out 1.62 eV above the valence-band top and 4.26 eV below the conduction-band bottom. It takes more than one electron at once (negative U), and there the charge +1 lies 0.67 eV higher. (0/−2) lies 2.30 eV above the valence-band top and 3.58 eV below the conduction-band bottom. It takes more than one electron at once (negative U), and there the charge −1 lies 0.66 eV higher.", "Counting from the valence-band top, the study from r²SCAN+rVV10's energies, in the same gap, has (+2/0) at 1.51 eV; (0/−2) at 2.11 eV. Not all of that study's levels are settled.", "At a charge of 0, one Ge atom nearby moves 1.7 Å, to lie between two empty sites, and then has 6 F at 1.73 to 1.92 Å, and 5 atoms have between them formed 3 F–Ge bonds of 1.88 to 2.10 Å. At a charge of −2, its 3 nearest F (at first 1.94 to 2.01 Å away) move about 0.15 Å outwards. At a charge of +2, one Ge atom nearby moves 1.7 Å, to lie between two empty sites, and then has 6 F at 1.73 to 1.92 Å.", "It didn't settle on every site, so a lower one may have been missed.", "HSE06 often makes so wide a gap too narrow, by a few tenths of an eV or, in the widest, by over 2 eV, so levels may lie further from one edge or both than is given, and one just inside the true gap may be missed."], "on_the_method": {"known_error": "This sort of defect wasn't checked systematically, but donors' levels deeper than 0.1 eV were 0.3 eV from measured ones on average, and anion vacancies' 0.5 eV."}}, "run_times": {"this_property": ["Our DFT code, r²SCAN single point (22 atoms, 32 k-points): 11 s on 4 vCPUs (AMD EPYC).", "Our DFT code, r²SCAN single point (22 atoms, 128 k-points): 10 s on 16 vCPUs (AMD EPYC).", "Our DFT code, r²SCAN single point with band energies, 3 runs (22 atoms, 32 k-points): from 8 s (bands at 27 k-points) to 13 s (bands at 91 k-points) on 16 vCPUs (AMD EPYC), summing to 31 s.", "Our DFT code, HSE06 single point with band energies (22 atoms, 18 k-points, bands at 3 k-points): 80 s on 16 vCPUs (AMD EPYC).", "Our DFT code, r²SCAN single point with band energies (22 atoms, 64 k-points, bands at 4 k-points): 3 s on one H100 GPU.", "Our DFT code, r²SCAN DFPT Γ-point phonons, permittivity and Born charges with their ground state (22 atoms, 32 k-points, further k-points of its own for the field's response): 2.0 min on 16 vCPUs (Intel Xeon).", "pydefect, finite-size charge corrections, 21 runs: 2 s each on 4 vCPUs (Intel Xeon), summing to 42 s.", "Its runs, timed or not, include those on the perfect crystal, and the semilocal search for the defect's structures."]}}